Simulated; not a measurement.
{"formula": "Y10Mn13C18", "space_group": "I-43m", "property": "electric field gradients and quadrupole couplings", "method": {"name": "r²SCAN", "program": "dft", "known_error": "In our tests on 74 crystals, none a known magnet or with a U, 83 quadrupole couplings lay typically 10% from the measured ones, but small ones can be far off, and in four salts with nearly degenerate d orbitals Fe's Mössbauer splittings were mostly 1.6 to 3 times too large."}, "notes": ["The gradients are for atoms at rest. Vzz is the tensor's principal value of largest size. A coupling is the size of eQVzz/h, for the isotope's tabulated quadrupole moment Q (Stone, IAEA, INDC(NDS)-0833, 2021). A site's number counts its element's sites in the structure's order.", "The remaining notes are on the crystal's structure and ground state.", "A non-collinear magnetic order, of which none was calculated, may be lower.", "r²SCAN can give a metal moments that are too large, or that the real one lacks, and can choose the wrong order."], "caution": "Some of these results are doubtful; see the notes after them.", "structure": {"cell": {"a": 10.17}, "sites": [["Y", "8c", 0.2053, 0.2053, 0.2053], ["Y", "12d", 0.25, 0.5, 0], ["Mn", "2a", 0, 0, 0], ["Mn", "24g", 0.0782, 0.0782, 0.7377], ["C", "12e", 0.4317, 0, 0], ["C", "24g", 0.2428, 0.2428, 0.4613]], "relaxed_in": "r²SCAN", "starting_structure": "a calculated one from the Materials Project"}, "values": {"sites": {"Y1": {"Vzz_1e21_V_per_m2": -1.48, "asymmetry": 0.36}, "Y2": {"Vzz_1e21_V_per_m2": 5.52, "asymmetry": 0.05}, "Mn1": {"Vzz_1e21_V_per_m2": -0.61, "asymmetry": 0.0, "Vzz_axis": "along ⟨111⟩", "isotope": "55Mn", "quadrupole_coupling_size_MHz": 4.84, "highest_NQR_line_MHz": 1.45}, "Mn2": {"Vzz_1e21_V_per_m2": 5.05, "asymmetry": 0.65, "isotope": "55Mn", "quadrupole_coupling_size_MHz": 40.3, "highest_NQR_line_MHz": 11.3}, "C1": {"Vzz_1e21_V_per_m2": -2.08, "asymmetry": 0.83}, "C2": {"Vzz_1e21_V_per_m2": 1.34, "asymmetry": 0.21}}}, "ground_state": {"method": "r²SCAN", "program": "dft", "energy_above_hull_meV_per_atom": 0, "magnetic_order": "ferrimagnetic", "kind_of_order_is_decided_in_this_method": false}, "notes_on_the_results": {"notes": ["By Löwdin's projections, Mn1's d orbitals hold 5.43 electrons, and dxy + dx²−y² − (dxz + dyz)/2 − dz² is −0.02, with z along the axis of Vzz; Mn2's d orbitals hold 5.76 electrons, and dxy + dx²−y² − (dxz + dyz)/2 − dz² is −0.01, with z along the axis of Vzz. These counts move charge from anions to cations, so they compare only between sites with like neighbours, and to about 0.03 electron. A positive imbalance makes Vzz more positive, but uneven p orbitals, which aren't counted, often outweigh it.", "The structure's symmetry would allow no gradient at Mn1, but the magnetic order, or a distortion too slight to be shown, breaks that symmetry.", "At Y1, Y2, C1 and C2, a coarser mesh of k-points may change the gradient by up to a quarter, or by 0.04 × 10²¹ V/m² where it is small.", "The gradients are those of the magnetic state, whose order, uneven filling of the orbitals or slight distortion can give a site a gradient or an asymmetry that the structure's symmetry forbids. Where it makes a site's atoms differ, the largest is given. Vzz runs from −4.84 to +5.05 at Mn2, from −1.48 to −1.16 at Y1, from +4.72 to +5.52 at Y2, from −2.08 to −1.88 at C1 and from +1.00 to +1.34 at C2. An NQR line leaves out the hyperfine field of that order, which would split it.", "Where the asymmetry is near 1, Vzz's sign and axis say little.", "The remaining notes are on the crystal's structure and ground state.", "The magnetic order is undecided, since most of the net moment is that of Mn spins, alone or in chains or layers, on which the other spins' couplings largely cancel, and no order was obtained that differs only in that these alternate.", "In its magnetic order, a distortion shifts atoms by up to 0.06 Å, which is averaged out in the structure that is given."]}, "run_times": {"this_property": ["r²SCAN single point with electric field gradients, 2 runs (41 atoms, spin-polarised): 3.0 min (5×5×5 k-mesh) and 4.5 min (6×6×6 k-mesh) on 16 vCPUs (AMD EPYC).", "r²SCAN single point (41 atoms, 6×6×6 k-mesh, spin-polarised): 6.4 min on 16 vCPUs (AMD EPYC).", "Together these used 3.7 vCPU-hours."]}}